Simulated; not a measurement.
{"formula": "AgCdCr4Se8", "space_group": "F-43m", "property": "electric field gradients and quadrupole couplings", "method": {"name": "r²SCAN", "program": "dft", "known_error": "In our tests on 74 crystals, none a known magnet or with a U, 83 quadrupole couplings lay typically 10% from the measured ones, but small ones can be far off, and in four salts with nearly degenerate d orbitals Fe's Mössbauer splittings were mostly 1.6 to 3 times too large."}, "notes": ["The gradients are for atoms at rest. Vzz is the tensor's principal value of largest size. A coupling is the size of eQVzz/h, for the isotope's tabulated quadrupole moment Q (Stone, IAEA, INDC(NDS)-0833, 2021). A site's number counts its element's sites in the structure's order.", "The gradients are those of the magnetic state, whose order, uneven filling of the orbitals or slight distortion can give a site a gradient or an asymmetry that the structure's symmetry forbids. Where it makes a site's atoms differ, the largest is given. An NQR line leaves out the hyperfine field of that order, which would split it.", "The remaining notes are on the crystal's structure and ground state.", "Without a U, r²SCAN can turn an insulating sulfide or selenide with moments into a metal, as r²SCAN did GaV₄S₈ in our tests, though most such metals had no gap in HSE06 either.", "r²SCAN can give a metal moments that are too large, or that the real one lacks, and can choose the wrong order."], "caution": "Some of these results are doubtful; see the notes after them.", "structure": {"cell": {"a": 10.746}, "sites": [["Ag", "4a", 0, 0, 0], ["Cd", "4c", 0.25, 0.25, 0.25], ["Cr", "16e", 0.6265, 0.6265, 0.6265], ["Se", "16e", 0.3896, 0.3896, 0.3896], ["Se", "16e", 0.8615, 0.8615, 0.8615]], "relaxed_in": "r²SCAN", "starting_structure": "a calculated one from the Materials Project"}, "values": {"sites": {"Ag": {"Vzz_1e21_V_per_m2": 0.0}, "Cd": {"Vzz_1e21_V_per_m2": 0.0}, "Cr": {"Vzz_1e21_V_per_m2": -0.88, "asymmetry": 0.0, "Vzz_axis": "along ⟨111⟩", "isotope": "53Cr", "quadrupole_coupling_size_MHz": 3.2, "highest_NQR_line_MHz": 1.6}, "Se1": {"Vzz_1e21_V_per_m2": 5.99, "asymmetry": 0.0}, "Se2": {"Vzz_1e21_V_per_m2": 3.42, "asymmetry": 0.0}}}, "ground_state": {"method": "r²SCAN", "program": "dft", "energy_above_hull_meV_per_atom": 4, "magnetic_order": "ferromagnetic"}, "notes_on_the_results": {"notes": ["Among the atoms of Cr, Vzz lies along 4 different directions.", "By Löwdin's projections, Cr's d orbitals hold 4.72 electrons, and dxy + dx²−y² − (dxz + dyz)/2 − dz² is −0.02, with z along the axis of Vzz. These counts move charge from anions to cations, so they compare only between sites with like neighbours, and to about 0.03 electron. A positive imbalance makes Vzz more positive, but uneven p orbitals, which aren't counted, often outweigh it.", "At Se1 and Se2, a coarser mesh of k-points may change the gradient by up to a quarter, or by 0.04 × 10²¹ V/m² where it is small.", "The remaining notes are on the crystal's structure and ground state.", "The ground state's Fermi level lies about 0.3 eV below a gap of about 0.7 eV, with 1 hole between them for every 14 atoms."]}, "run_times": {"this_property": ["r²SCAN single point with electric field gradients, 2 runs (14 atoms, spin-polarised): 33 s (7×7×7 k-mesh) and 75 s (9×9×9 k-mesh) on 16 vCPUs (Intel Xeon).", "r²SCAN single point (14 atoms, 7×7×7 k-mesh, spin-polarised): 61 s on 16 vCPUs (Intel Xeon).", "Together these used 45 vCPU-minutes."]}}